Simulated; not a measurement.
{"formula": "C7H10Al3FNO12P3", "space_group": "P-1", "property": "point defect", "of": {"defect": "F vacancy"}, "method": {"name": "DD-RSH-CAM supercell at one k-point, with the atoms held where r²SCAN+rVV10 left them after a search in PBEsol, and corrected for its size", "program": "VASP 6.6.1, with our DFT code for the band gap and the permittivities, and pydefect 0.10.1 for the correction", "known_error": "Seven anion vacancies' levels were 0.2 eV from measured ones on average."}, "notes": ["Charges from +3 to −1 were calculated, in a supercell of 74 atoms whose images lie 9.1 Å apart. There, at one mean-value k-point, away from Γ, VASP relaxed 13 defect structures with PBEsol, and then, with r²SCAN+rVV10, the best at each charge that the defect held. A relaxation stops, often at its first step in the second functional, once it is predicted to gain under 4 meV more in the first or 8 meV in the second, and that gain is counted. One that runs out of steps may have up to 50 meV left. The size correction (after Kumagai and Oba) uses a static permittivity of 4.2 to 4.7 by axis.", "In our tests on nine oxides of Zn, Cd or main-group metals, DD-RSH-CAM's gap was always wider than the measured one, by 0.7 eV on average. So this gap may be too wide, and levels may lie nearer one edge or both than is given.", "The remaining notes are on the crystal's structure and ground state.", "The gap in r²SCAN+rVV10 is typically 20 to 30% too narrow, by our tests."], "caution": "Some of these results are doubtful; see the notes after them.", "structure": {"cell": {"a": 9.127, "b": 9.265, "c": 9.326, "alpha": 77.93, "beta": 88.15, "gamma": 87.01}, "sites": [["N", "2i", 0.1557, 0.1174, 0.2872], ["H", "2i", 0.0147, 0.7273, 0.7645], ["H", "2i", 0.0354, 0.0973, 0.1074], ["H", "2i", 0.0495, 0.8417, 0.3757], ["H", "2i", 0.0679, 0.1418, 0.7755], ["H", "2i", 0.0656, 0.425, 0.4084], ["H", "2i", 0.095, 0.0186, 0.6566], ["H", "2i", 0.1834, 0.9656, 0.1517], ["H", "2i", 0.2819, 0.3293, 0.5671], ["H", "2i", 0.3294, 0.9665, 0.345], ["H", "2i", 0.4169, 0.0999, 0.5338], ["Al", "2i", 0.1645, 0.6328, 0.0703], ["Al", "2i", 0.3696, 0.6039, 0.6609], ["Al", "2i", 0.4375, 0.1312, 0.9062], ["C", "2i", 0.0111, 0.0802, 0.7083], ["C", "2i", 0.0818, 0.2433, 0.3018], ["C", "2i", 0.0924, 0.0235, 0.1965], ["C", "2i", 0.127, 0.3241, 0.3993], ["C", "2i", 0.248, 0.2721, 0.4848], ["C", "2i", 0.2761, 0.0675, 0.3658], ["C", "2i", 0.3238, 0.1431, 0.4667], ["P", "2i", 0.189, 0.3909, 0.8957], ["P", "2i", 0.3496, 0.8316, 0.8609], ["P", "2i", 0.3827, 0.6418, 0.321], ["O", "2i", 0.0231, 0.3726, 0.8946], ["O", "2i", 0.1951, 0.7818, 0.9244], ["O", "2i", 0.224, 0.4665, 0.0219], ["O", "2i", 0.2299, 0.4936, 0.7486], ["O", "2i", 0.2452, 0.6561, 0.2286], ["O", "2i", 0.2668, 0.2417, 0.9128], ["O", "2i", 0.3257, 0.6485, 0.4764], ["O", "2i", 0.3488, 0.9985, 0.8131], ["O", "2i", 0.3754, 0.7668, 0.7218], ["O", "2i", 0.46, 0.4904, 0.3219], ["O", "2i", 0.4623, 0.7653, 0.9767], ["O", "2i", 0.4871, 0.7647, 0.2691], ["F", "2i", 0.3957, 0.9993, 0.0807]], "relaxed_in": "r²SCAN+rVV10", "starting_structure": "a measured one from the Crystallography Open Database"}, "values": {"host_band_gap_eV": 7.51, "stable_charges": [1, 0], "further_charges_may_be_stable": true, "transition_levels": [{"charges": "+1/0", "above_valence_band_eV": 6.01, "below_conduction_band_eV": 1.5}]}, "ground_state": {"method": "r²SCAN+rVV10", "program": "our DFT code", "energy_above_hull_meV_per_atom": 82, "magnetic_order": "none"}, "notes_on_the_results": {"notes": ["VASP then ran DD-RSH-CAM on three of the defect's structures and on the perfect cell, with the atoms held. Those are the states that were stable in r²SCAN or might become so, and the hybrid hasn't tested any other charge. The valence-band top is the perfect cell's highest level, moved by r²SCAN's step from its k-point to the true top, and the gap of 7.5 eV is DD-RSH-CAM's by our DFT code. DD-RSH-CAM's share of exact exchange falls from 100% at short range to 41% at long range, which is the inverse of the crystal's electronic permittivity, and is half way between at 0.4 Å.", "A charge of +2 isn't counted, since its last carriers may belong to the host, and stay near the defect only in so small a cell. But it may be a real state of the defect.", "As the Fermi level rises through the gap, the defect's charge seems to go from +2 to +1, then 0. (+2/+1) isn't settled, and came out 1.10 eV above the valence-band top and 6.41 eV below the conduction-band bottom. (+1/0) lies 6.01 eV above the valence-band top and 1.50 eV below the conduction-band bottom. No negative state was found to be stable in the gap (but no starting structure put a second electron into the first one's distortion).", "Counting from the valence-band top, the study from r²SCAN+rVV10's energies, in HSE06's gap of 5.2 eV, has (+1/0) at 3.80 eV. That puts (+1/0) 1.38 eV below HSE06's conduction-band bottom. That study's energy at a charge of 0 isn't plain r²SCAN's, whose self-interaction tends to spread a carrier. The trapped electron's energy is taken from its orbital, as calculated in the same structure without that carrier. Not all of that study's levels are settled.", "At a charge of +1, its 2 nearest Al (at first 1.87 Å away) move about 0.2 Å outwards, and its nearest H (at first 2.05 Å away) moves about 0.15 Å inwards. At a charge of 0, with one unpaired electron and 75% of the atoms' spin on three C and one N, its 2 nearest Al (at first 1.87 Å away) move about 0.2 Å outwards, and its nearest H (at first 2.05 Å away) moves about 0.15 Å inwards. At a charge of +2, with one unpaired electron and 93% of the atoms' spin on five C and one N, its 2 nearest Al (at first 1.87 Å away) move about 0.2 Å outwards, and its nearest H (at first 2.05 Å away) moves about 0.15 Å inwards.", "At a charge of +2, DD-RSH-CAM leaves a force of 2.3 eV/Å, net of any in the perfect cell, on an atom, so that state might gain up to some tenths of an eV by relaxing. With self-interaction taken out, the study in r²SCAN traps an electron 1.38 eV from the conduction-band bottom, at a charge of 0. Methods can differ by half an eV or more on such a carrier, even on one structure."]}, "run_times": {"this_property": ["Our DFT code, r²SCAN DFPT permittivity and Born charges with their ground state (74 atoms, 18 k-points, further k-points of its own for the field's response): 77 s on 16 vCPUs (Intel Xeon).", "Our DFT code, RPA@r²SCAN dielectric matrix at one q-point with its ground state (74 atoms, 1 k-point, 3,212 empty bands, 100 eV screening cutoff): 4.9 min on 16 vCPUs (Intel Xeon).", "Our DFT code, DD-RSH-CAM single point (74 atoms, 8 k-points): 6.4 min on 32 vCPUs (Intel Xeon).", "Our DFT code, DD-RSH-CAM's screened stand-in single point with band energies (74 atoms, 8 k-points, bands at 2 k-points): 9.3 min on 32 vCPUs (Intel Xeon).", "Our DFT code, r²SCAN single point, 2 runs (74 atoms): 9 s (18 k-points) and 24 s (60 k-points) on 16 vCPUs (AMD EPYC).", "Our DFT code, r²SCAN single point with band energies, 3 runs (74 atoms): from 19 s (36 k-points, bands at 4 k-points) to 49 s (18 k-points, bands at 69 k-points) on 16 vCPUs (AMD EPYC), summing to 99 s.", "Our DFT code, HSE06 single point with band energies (74 atoms, 8 k-points, bands at 2 k-points): 6.3 min on 32 vCPUs (Intel Xeon).", "Our DFT code, r²SCAN DFPT Γ-point phonons, permittivity and Born charges with their ground state (74 atoms, 18 k-points, further k-points of its own for the field's response): 4.2 min on 16 vCPUs (AMD EPYC).", "pydefect, finite-size charge corrections, 22 runs: 2 to 3 s each on 4 vCPUs, summing to 58 s.", "Its runs, timed or not, include those on the perfect crystal, and the semilocal search for the defect's structures."]}}